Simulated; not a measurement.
{"formula": "Pd3Te8", "space_group": "R-3", "property": "optical response and colour of a metal", "method": {"name": "r²SCAN+rVV10", "program": "dft", "known_error": "In our tests on 21 metals, its reflectance near 633 nm missed the measured one by 4 percentage points in the median, but by 19 to 28 in copper, TiN and AuAl₂, and in an earlier test by 38 in VN."}, "notes": ["The spectrum is that of independent particles, without local fields or spin–orbit coupling. The free electrons' damping isn't calculated, but taken as 0.1 eV. The transitions between bands are smeared by 0.1 eV, and their lifetimes, which would smooth peaks and dips, are left out.", "A reflectance is a flat surface's at normal incidence, and the colour is that of its mirror reflection in daylight. They and ε are means over polarisations. The film is free-standing and has that mean ε, and the sunlight is AM1.5G. The sphere is far smaller than the wavelength, and a value for a range is a mean over photon energy.", "The lowest plasmon is taken as the first energy at which ε₁ rises through zero with an ε₂ under 2, or under 5 if that zero is sharp. The strongest peak of energy loss can lie far higher. Over 8 eV ε₁ often grazes zero, so the plasmon can be many eV wide, and another zero could have counted. Its energy hasn't been tested against measurement."], "values": {"unscreened_plasma_energy_of_free_electrons_eV": 4.73, "least_unscreened_plasma_energy_over_polarisations_eV": 4.0, "polarisation_of_plasmon_and_onset": "along c", "lowest_plasmon_eV": 17.35, "interband_onset_eV": null, "reflectance_percent": {"450 nm": 58, "550 nm": 60, "633 nm": 60, "650 nm": 60}, "permittivity_at_633_nm": {"ε1": -5.9, "ε2": 19}, "interband_ε2": {"0.5 eV": 108, "0.75 eV": 68, "1 eV": 35, "1.25 eV": 24, "1.5 eV": 21, "2 eV": 19, "3 eV": 13, "5 eV": 4.2}, "plasmonic_quality_−ε1/ε2_at_633_nm": 0.31, "colour_CIELAB": {"L*": 82, "a*": 0, "b*": 1, "C*": 1}, "sunlight_absorbed_by_an_opaque_piece_percent": 33, "daylight_through_a_10_nm_film_percent": 23, "width_of_hyperbolic_range_eV": 0.0, "absorption_of_a_small_sphere_in_water_um2_per_um3": {"400 to 700 nm": 15, "700 to 1350 nm": 4.9}, "mean_interband_ε2_from_800_to_2500_nm": 45}, "structure": {"cell": {"a": 9.449, "c": 10.738}, "sites": [["Pd", "9d", 0.5, 0, 0.5], ["Te", "6c", 0, 0, 0.1312], ["Te", "18f", -0.0012, 0.2416, 0.6009]], "relaxed_in": "r²SCAN+rVV10", "starting_structure": "a calculated one, made by putting other elements into a structure from the Materials Project or the Crystallography Open Database and relaxing it with the learned potential PET-OMat"}, "ground_state": {"method": "r²SCAN+rVV10", "program": "dft", "energy_above_hull_meV_per_atom": 33, "magnetic_order": "none"}, "notes_on_the_results": {"notes": ["The DFT code found the electrons' ground state again for the spectrum, with its own PAW datasets, at the structure that an earlier build had relaxed. The spectrum's ε₁ includes, at each photon energy, the part from the empty bands above those that are summed, and from the atoms' cores where their datasets allow that.", "The free electrons' plasma energy is 4.73 eV (4.0 across c and 5.9 along c). The plasmon is given for light polarised along c, where the crystal conducts best. With the transitions between bands, the lowest plasmon lies at 17.35 eV, where that polarisation's ε₁ rises through zero and ε₂, with the free electrons' part, is 0.57.", "Up to 8 eV, the mean ε₂ of the transitions between bands has a local peak of 5.8 at 6.7 eV. For light polarised along c, the ε₂ of the transitions between bands is already over 1 at 0.3 eV, the lowest energy that is looked at, so no onset is given. A clear window, in which it stays under 1 just above the plasmon, is looked for only where the plasmon lies under 5 eV.", "At 633 nm, by axis, ε is −1.9 + 19i across c and −14 + 18i along c. Depending on the polarisation, it reflects 55% across c and 70% along c, a contrast of 15 points.", "The absorption of a small sphere of it in water has no strong, clear peak between 0.5 and 5 eV, but rises to 105 μm² per μm³ by 5 eV. The sphere's plasmon needs ε₁ near −3.5 and a small ε₂.", "From 5.48 eV to 6.73 eV, ε₁ is negative for one polarisation and positive for another. But to count as hyperbolic it has to be larger in size than ε₂ in both, and no such range is 0.05 eV wide. Within that stretch it comes nearest at 6.24 eV, where ε is 1.3 + 5.9i across c and −0.90 + 4.7i along c."]}, "run_times": {"this_property": ["r²SCAN+rVV10 single point with independent-particle optics (11 atoms, 250 k-points, 94 empty bands, k·p interpolation between the k-points): 36 s on 16 vCPUs (Intel Xeon)."]}}